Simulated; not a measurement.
{"formula": "RhPSe", "space_group": "P2_13", "property": "large polarons", "method": {"name": "r²SCAN, by Fröhlich's model and Feynman's solution of it, from the band masses, the Born charges and the vibrations at Γ", "program": "dft", "known_error": "In our tests on six simple semiconductors and halides, the electrons' coupling lay within 20% of the value that follows from measurements in five (listed by Devreese, arXiv:cond-mat/0004497) and was half of it in CuCl (whose measured phonon we took from memory), and holes, edges of d or f bands and compounds of Pb, Bi or Po weren't tested."}, "notes": ["Spin–orbit coupling is left out. Where an edge is made of the levels of Se, other than s levels, it can change that carrier's mass severalfold, and the other values change with the mass.", "Masses are in electron masses, at the polar phonons' energy from each band edge, and α is the Fröhlich coupling. The model leaves out short-range forces, which can trap a carrier whatever its α.", "Here k is in the reciprocal vectors of the cell that is given.", "The remaining notes are on the crystal's structure and ground state.", "A real form can lie above another if it is made at high pressure or temperature. DFT can also misrank two forms, as r²SCAN puts rutile above anatase, and hcp Co above bcc.", "The gap in r²SCAN is typically 20 to 30% too narrow, by our tests."], "caution": "Some of these results are doubtful; see the notes after them.", "structure": {"cell": {"a": 5.826}, "sites": [["Rh", "4a", 0.0138, 0.0138, 0.0138], ["P", "4a", 0.6135, 0.6135, 0.6135], ["Se", "4a", 0.3847, 0.3847, 0.3847]], "relaxed_in": "r²SCAN", "starting_structure": "a calculated one from the Materials Project"}, "values": {"electron_frohlich_coupling": null, "electron_polaron_binding_meV": null, "electron_polaron_mass_m_e": null, "hole_frohlich_coupling": 0.101, "hole_polaron_binding_meV": 4.3, "hole_polaron_mass_m_e": 0.4, "mean_longitudinal_polar_phonon_meV": 43}, "ground_state": {"method": "r²SCAN", "program": "dft", "energy_above_hull_meV_per_atom": 20, "magnetic_order": "none"}, "notes_on_the_results": {"notes": ["ε∞ is 17.36 and ε₀ is 20.5, and 1/ε∞ − 1/ε₀, as a mean over directions, is 0.00880. The longitudinal polar modes that screen most lie between 27 and 51 meV.", "Electrons, at a point near k = (0.43, 0.43, 0.43): the conductivity mass is 0.55, and α uses ⟨√m⟩² = 0.70. Summed over the polar modes, α is 0.13, and with a mean phonon of 43 meV the length √(ħ/2mω) is 11.3 Å. The polaron is bound by 5.7 meV, and its mass is 0.57. With the band's anisotropy, the coupling adds to the polaron's mass, to first order, as α = 0.18 would in a round band. By direction and band, the masses run from about 0.31 to 5.4 or more, so one mass stands for them only roughly. The conductivity mass and the polaron's mass are unsure, since they depend on how the band is interpolated and averaged between the calculated directions. None of these numbers for the electrons counts as a value, since in r²SCAN another valley at a point near k = (0.28, 0.12, 0), or a flat stretch of the band, lies within 0.05 eV of their edge, and the model leaves that out. By another interpolation of the bands, summed over the whole zone with any other valleys, the conductivity mass is about 1.2 instead.", "Holes, at a point near k = (0.41, 0, 0.4): the conductivity mass is 0.40, and α uses ⟨√m⟩² = 0.40. Summed over the polar modes, α is 0.10, and with a mean phonon of 43 meV the length √(ħ/2mω) is 14.9 Å. The polaron is bound by 4.3 meV, and its mass is 0.40.", "Each band within 0.12 eV of an edge is calculated out to 0.4 Å⁻¹ from it, and interpolated smoothly between the calculated directions. The conductivity mass is from the carriers' mean squared speed in those bands, by Boltzmann's weights. Their kT is set to two fifths of the phonons' energy, so that a parabolic band's current would be carried at that energy.", "For the coupling and the range of masses, a band is taken as a parabola in each direction, which understates α and the polaron's mass where it flattens further out. Where it doesn't reach the phonons' energy, the parabola is fitted where it comes nearest to that, and is rough. In the coupling, a split-off band counts by its Boltzmann factor at 300 K, or is left out if it's over 0.04 eV away and flat in some direction. A polaron's mass is the conductivity mass times the factor that Feynman's whole solution gives for the ellipsoid that best fits its band.", "With so narrow a calculated gap, ε∞ and a light band's mass can be far off, and the polarons' values with them.", "The remaining notes are on the crystal's structure and ground state.", "The crystal lies 20 meV per atom above another structure of this formula, one from Alexandria in space group Pca2_1."]}, "run_times": {"this_property": ["r²SCAN DFPT Γ-point phonons, permittivity and Born charges with their ground state (12 atoms, 5×5×5 k-mesh, 5×5×5 k-mesh for the density and further k-points of its own for the field's response): 39 s on 16 vCPUs (AMD EPYC).", "r²SCAN single point with band energies, 2 runs (12 atoms, 54 k-points): 11 s (bands at 134 k-points) and 13 s (bands at 197 k-points) on 16 vCPUs (AMD EPYC).", "r²SCAN single point with band energies, 4 runs (12 atoms, 54 k-points): from 8 s (bands at 1 k-point) to 10 s (bands at 15 k-points) on 4 vCPUs, summing to 36 s.", "Together these used 19 vCPU-minutes."]}}